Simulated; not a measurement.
{"formula": "Rb2Mg3NbF12", "space_group": "R-3m", "property": "band gap", "method": {"name": "HSE06, without phonons or spin–orbit coupling", "program": "dft", "known_error": "In our one test on a magnet of a 4d or 5d metal HSE06's gap was about 2 eV wider than the measured one, and in 44 magnetic insulators of 3d metals it missed by 0.7 eV on average."}, "notes": ["Excitations within a partly filled d shell can absorb light far below this gap.", "An atomic sphere holds only a third to three quarters of a 4d or 5d ion's spin.", "Coordinates of k are in the reciprocal axes of the conventional cell.", "The remaining notes are on the crystal's structure and ground state.", "r²SCAN can choose the wrong magnetic order, or give one to a crystal that really has none."], "caution": "The crystal's structure or ground state is in some doubt; see the notes after the results.", "structure": {"cell": {"a": 7.288, "c": 18.198}, "sites": [["Rb", "6c", 0, 0, 0.4024], ["Mg", "9d", 0.5, 0, 0.5], ["Nb", "3a", 0, 0, 0], ["F", "18h", 0.1296, 0.8704, 0.182], ["F", "18h", 0.1354, 0.8646, 0.9448]], "relaxed_in": "r²SCAN", "starting_structure": "a calculated one from the Alexandria database"}, "values": {"band_gap_eV": 2.62, "gap_type": "direct", "valence_top_at": "zone-boundary point k = (0, 0.5, 1)", "conduction_bottom_at": "zone-boundary point k = (0, 0.5, 1)", "least_direct_gap_eV": 2.62, "sizes_of_the_largest_moments_within_atomic_spheres_μB": {"Nb": 0.49}}, "ground_state": {"method": "r²SCAN", "program": "dft", "energy_above_hull_meV_per_atom": 59, "band_gap_eV": 1.1, "magnetic_order": "ferromagnetic", "kind_of_order_is_decided_in_this_method": false}, "notes_on_the_results": {"notes": ["Both edges belong to the majority spin.", "The remaining notes are on the crystal's structure and ground state.", "The magnetic order is undecided, since the lowest states are too close to rank with confidence. The spins lie 7.3 Å or more apart and hardly couple, so they would be paramagnetic at all but the lowest temperatures."]}, "run_times": {"this_property": ["HSE06 single point with band energies (18 atoms, 3×3×3 k-mesh, bands at 4 k-points, spin-polarised): 68 s on 16 vCPUs (Intel Xeon)."]}}